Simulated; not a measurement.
{"step": "Al(C2H5)(Cp)* → Al(C2H5)* + (Cp)*", "abbreviations": {"Cp": "cyclopentadienyl, C5H5"}, "face": "NiAl(100)", "about": "Part of a network of reactions for the thermal atomic layer deposition of NiAl on itself. The slab was cut from the crystal at rev-vdW-DF2's lattice (a = 2.881 Å), and is 8.6 Å thick, with its lowest 57% of atoms held and Al outermost. In rev-vdW-DF2 its surface energy is 26% above that of the lowest face that was tried, (110), at chemical potentials midway between those of the film's equilibria with its two neighbouring solids. In rev-vdW-DF2's tests of this slab with Cl, CO and an adatom, a finer k-mesh than the energies' moved an energy of adsorption by up to 0.02 eV (1.4%), a wider cell (where the site was the same) by 0.007 eV (0.4%), and more held layers by 0.03 eV (1.9%), where the percentages are of those energies' mean size.", "method": "Plane-wave PAW DFT in our DFT code. rev-vdW-DF2 made the structures and vibrations, from starts that learned potentials proposed, and r²SCAN+rVV10, optB88-vdW and RPBE are single points on those structures. optB88-vdW is close kin to rev-vdW-DF2, so their agreement shows little, and RPBE has no dispersion, so it binds large fragments too weakly. A star marks what is adsorbed. Each fragment is alone in its cell on a clean face, where a film that grows is crowded and rough. Energies are electronic, with no zero-point energy unless they say so. The slab is Al48Ni36, with its lowest 48 atoms held, in a cell of 1.00 nm² by 27.5 Å, with a dipole correction. Its k-mesh is 2×2 shifted for structures and 3×3 shifted for energies, which are extrapolated from a Gaussian smearing of 0.2 eV. Each energy had a search for lower electronic states. rev-vdW-DF2's also tested for a magnet, and the other methods have spin only where it found one. Wavenumbers are with the slab held still, so by the reduced mass the stretch of a bond to one of its atoms is too low, by up to about half where that atom is much the lighter. Reactants and products are each at their lowest found, and apart, from runs that aren't among those timed here. Atoms count as bonded within 1.22 times the sum of their covalent radii plus 0.1 Å, and hollows of different stacking aren't told apart.", "search": "The learned potential PET-MAD began 32 scans, and refined the lowest, which it also tried at 24 other places. Another learned potential climbed from 32 copies of the lowest tops. DFT tried 1 of the lowest paths, and a lower one may exist. Moves between sites and conformers are taken to be faster than the step. One calculator jumped between all these structures, which is the likely cause of any warning on its trajectory's energy.", "known_errors": ["Against 15 barriers of small molecules on Ru, Rh, Ir and NiAl, derived from measurements (three are those of functionals that match molecular beams, one of them RPBE), the mean absolute error was 0.41 eV (46% of the mean size) in rev-vdW-DF2, 0.50 (55%) in r²SCAN+rVV10, 0.35 (39%) in optB88-vdW and 0.16 (18%) in RPBE. On average rev-vdW-DF2 put the 7 from the gas 0.56 eV (77%) too low, the 5 splittings on the surface 0.29 eV (31%) too low and the 3 recombinations 0.28 eV (22%) too high. In rev-vdW-DF2, 29 differences between them of over 0.2 eV (0.87 on average) were 58% off, and 86% had the right sign. So rev-vdW-DF2 missed our pass mark (0.2 eV and 25%, with differences under 50% off and 85% right in sign). RPBE met it. Trends between faces are barely tested. No measured case had a halogen, a precursor or a large ligand, or was on Mo or a silicide.", "In all 26 whole reactions that were checked against tabulated enthalpies (of metal halides, carbonyls and RuO₄), all four methods put the way from the gaseous precursor to the film too far uphill, by a mean 1.6 to 1.9 eV a molecule (47% to 57% of the mean size). Their spread doesn't show this error, and how it's shared among the steps is unknown.", "A random 162 steps were searched again on PET-MAD alone, about three times as hard and from another seed. In rev-vdW-DF2 its top was over 0.1 eV lower (about 14% of a typical barrier) in 24, and that much higher in 11. Only 10 of the lower ones were converged saddles that lead to the products, and those were at most 0.5 eV lower.", "As a test of the program alone, VASP made r²SCAN+rVV10 single points on the same structures for 1099 steps of smaller fragments without spin. Its barriers differed from our DFT code's by a mean 0.004 eV (0.6% of their mean size), and by at most 0.03."], "outcome": "The top is a saddle that was converged on DFT's forces, with a negative curvature along its mode. DFT relaxations from its two sides gave the structures before and after it. Those could stop at 0.05 eV/Å, so either may be a shelf and no true minimum.", "top_above_the_reactants_eV": {"rev-vdW-DF2": 0.39, "r²SCAN+rVV10": 0.37, "optB88-vdW": 0.43, "RPBE": 0.32, "range": "0.11 eV, 29% of their mean size (0.06 eV without RPBE)"}, "reaction_energy_eV": {"rev-vdW-DF2": -1.07, "r²SCAN+rVV10": -1.25, "optB88-vdW": -1.03, "RPBE": -1.35, "range": "0.32 eV, 27% of their mean size (0.22 eV without RPBE)", "signs": "agree"}, "rates": {"about": "By transition-state theory, at kT/h over the highest in free energy of the top and the two sides, with no tunnelling, diffusion or count of equivalent paths. Where two fragments meet, a constant is per site, and is to be multiplied by both coverages. The adsorbate's atoms vibrate harmonically on a rigid slab, with imaginary modes and those under 50 cm⁻¹ raised to that, which understates the entropy of what is loosely bound.", "°C": [200, 300, 400], "forward": {"rev-vdW-DF2_zero_point_change_to_the_top_eV": -0.03, "rev-vdW-DF2_prefactor_over_the_top_at_300_°C_per_s": "1.5e+13", "log10_rate_constant_per_s": {"rev-vdW-DF2": [9.3, 10.0, 10.6], "r²SCAN+rVV10": [9.5, 10.2, 10.7], "optB88-vdW": [8.9, 9.7, 10.3], "RPBE": [10.0, 10.6, 11.0], "range": [1.1, 0.9, 0.7], "range_without_RPBE": [0.6, 0.5, 0.4]}}, "backward": {"rev-vdW-DF2_zero_point_change_to_the_top_eV": -0.08, "rev-vdW-DF2_prefactor_over_the_top_at_300_°C_per_s": "2.9e+12", "log10_rate_constant_per_s": {"rev-vdW-DF2": [-2.2, 0.4, 2.2], "r²SCAN+rVV10": [-4.0, -1.1, 1.0], "optB88-vdW": [-2.2, 0.4, 2.2], "RPBE": [-4.5, -1.5, 0.6], "range": [2.3, 1.9, 1.6], "range_without_RPBE": [1.8, 1.5, 1.2]}}}, "in_rev-vdW-DF2": {"apart": {"Al(C2H5)(Cp)*": "Al to 2 Al; C to 1 Al (×4)", "Al(C2H5)*": "Al to 4 Al", "(Cp)*": "C to 1 Al (×5)"}, "along_the_path": {"before": {"eV_against_the_top_on_the_structures_mesh": -0.38, "parting_Al1–C13_Å": 2.02, "bonded": "Al to 2 Al; C to 1 Al (×4)"}, "top": {"eV_against_the_top_on_the_structures_mesh": 0.0, "parting_Al1–C13_Å": 2.42, "bonded": "Al to 2 Al; C to 1 Al (×4)"}, "after": {"eV_against_the_top_on_the_structures_mesh": -1.27, "parting_Al1–C13_Å": 4.44, "bonded": "Al to 4 Al; C to 1 Al (×4)"}}, "at_the_top": {"bonds_to_the_slab_Å": {"Al1–Al(s)": [2.6, 2.61], "C9–Al(s)": [2.04], "C11–Al(s)": [2.12], "C15–Al(s)": [2.12], "C17–Al(s)": [2.03]}, "own_bonds_Å": {"Al1–C2": 1.99, "C2–C5": 1.54, "C9–C11": 1.55, "Al1–C13": 2.42, "C11–C13": 1.46, "C13–C15": 1.46, "C9–C17": 1.58, "C15–C17": 1.55}, "bader_charge_e": -2.12, "bader_charges_e": {"Al1": 1.08, "C2": -0.65, "C5": 0.03, "C9": -0.6, "C11": -0.5, "C13": -0.33, "C15": -0.5, "C17": -0.6}, "work_function_eV": {"clean": 4.22, "with_it": 4.11}, "largest_move_of_a_slab_atom_Å": 0.11, "wavenumbers_cm-1": "360i 32 47 95 124 134 143 183 199 221 262 283 314 392 427 525 562 575 621 649 725 765 805 851 878 896 925 933 955 969 974 993 998 1121 1156 1174 1183 1209 1260 1269 1364 1394 1442 1453 2891 2910 2913 2914 2919 2946 2968 2980 2999 3002", "structure_Å": "Al1 0.00 0.00 2.15; C2 -0.49 0.51 4.01; H3 -0.61 -0.40 4.63; H4 -1.49 0.97 3.96; C5 0.51 1.49 4.66; H6 1.52 1.05 4.73; H7 0.60 2.41 4.07; H8 0.21 1.77 5.68; C9 3.40 -3.22 1.87; H10 3.67 -3.86 2.73; C11 1.94 -2.72 2.02; H12 1.25 -3.38 2.56; C13 2.00 -1.33 2.46; H14 1.53 -1.02 3.42; C15 3.26 -0.75 2.02; H16 3.60 0.15 2.56; C17 4.28 -1.91 1.87; H18 4.98 -1.91 2.73; Al(s) -1.21 -1.00 0.08; Al(s) 0.46 1.50 0.07; Al(s) 3.64 -4.17 0.08; Al(s) 1.23 -2.57 0.04; Al(s) 2.84 -0.14 0.04; Al(s) 5.24 -1.76 0.08"}}, "doubts": ["Some of these results are doubtful; see the notes after them."], "notes_on_the_results": {"doubts": ["Al(C2H5)(Cp)* has a ring that lies on the slab, and holds its Al by only one carbon, so it's well on the way to splitting."]}, "run_times": ["a search for a fragment's poses with the learned potential PET-MAD (102 atoms): 1,190 s on 16 vCPUs (AMD EPYC).", "a search for a step's saddles with the learned potential PET-MAD (102 atoms): 1,013 s on 16 vCPUs (AMD EPYC).", "rev-vdW-DF2 search for a saddle and its ends in our DFT code, with the learned potential PET-MAD choosing the steps (102 atoms): 389 s on 16 vCPUs (AMD EPYC).", "rev-vdW-DF2 relaxation of a slab in our DFT code (84 atoms): 53 s on 16 vCPUs (Intel Xeon).", "rev-vdW-DF2 single point on a slab in our DFT code, with a search for lower electronic states, 3 runs (84 to 102 atoms): 37 to 256 s each on 16 vCPUs (AMD EPYC, Intel Xeon).", "r²SCAN+rVV10 single point on a slab in our DFT code, with a search for lower electronic states, 2 runs (84 to 102 atoms): 130 to 301 s each on 16 vCPUs (AMD EPYC, Intel Xeon).", "optB88-vdW single point on a slab in our DFT code, with a search for lower electronic states, 2 runs (84 to 102 atoms): 73 to 180 s each on 16 vCPUs (Intel Xeon).", "RPBE single point on a slab in our DFT code, with a search for lower electronic states, 2 runs (84 to 102 atoms): 44 to 114 s each on 16 vCPUs (Intel Xeon).", "searches for saddles and their ends with a learned potential, and not DFT (102 atoms): 19 s on one shared H100.", "rev-vdW-DF2 force constants of an adsorbate by finite differences in our DFT code, 3 runs (102 atoms): 414 to 2,340 s each on 16 vCPUs (AMD EPYC, Intel Xeon)."]}